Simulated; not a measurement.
{"property": "capture of carriers at a defect's level", "host": "cubic BN", "formula": "BN", "space_group": "F-43m", "defect": "B on a site of N", "symbol": "B_N", "level": "(+4/+3)", "series": ["Capture at the levels of B_N in cubic BN", "Capture at the (+4/+3) level of B_N in cubic BN, alone and with a neighbouring defect", "Capture at the (+4/+3) level of defects on a site of N in cubic BN", "Capture at the (+4/+3) level of B on an anion's site, in several hosts"], "method": "Every value is calculated by DFT, and not measured, in our plane-wave PAW DFT code. Each is under its method's name: the screened hybrid HSE06; DD-r²SCAN, which is r²SCAN with a share of 1/ε∞ = 0.224 of unscreened exact exchange; the middle-range hybrid HISS; or plain r²SCAN, whose gap is too narrow. The cell has 216 sites, on r²SCAN's lattice, with one mean-value k-point and smooth cutoffs centred on 480 eV (HSE06 and HISS) and 510 eV (DD-r²SCAN and r²SCAN). Each charge's start came from a search of many sites, shapes and spins in r²SCAN and HSE06. HSE06 relaxed those starts. To find two states that a downhill path joins, one charge's structure is then given the other charge and relaxed. Each method relaxed both states at those spins, and followed each along the line through the minima, with closed shells kept unpolarised. Lower electronic states were searched for at both minima's structures, and not at the other points. The points take a looser SCF tolerance than the default, which moved a test's energy by under 0.2 meV. Where the carrier leaves its orbital on the defect, the difference of the two curves is extended as a straight line. Levels have Kumagai and Oba's correction (Phys. Rev. B 89, 195205), and count from that method's own band edges. The ions beyond the cell are added, as a second vibration that a point charge displaces, to the relaxation energies, Huang–Rhys factors, light, barriers and cross-sections. Cross-sections follow Alkauskas, Yan and Van de Walle (Phys. Rev. B 90, 075202), on each method's anharmonic curves. All take HSE06's electron–phonon coupling with the bands within 26 meV of the edge, uncorrected for the cell's charge, and a point charge's Sommerfeld factor at HSE06's harmonic mean mass. That analysis is by our own code. There is no spin–orbit coupling, dispersion term, vibrational entropy or narrowing of the gap by vibrations.", "lab_check": {"result": "This kind missed most of the marks that were set before it was compared with measurements. Only its levels passed. The figures are HSE06's, mostly for Si, Ge and GaN, and no gate oxide or silicon nitride was checked.", "levels": "Passed in HSE06 and DD-r²SCAN, and missed in the other two. 55 of 57 were found, and missed by 0.13 eV on average (10% of the gap), and by up to 0.67. DD-r²SCAN's missed by 0.13, HISS's by 0.18 and r²SCAN's by 0.28. Differences within a host missed by 0.14 eV, which is 90% of their mean size, though those over 0.2 eV had the right sign in 93% of pairs. The only three in oxides (Ga₂O₃ and ZnO) were all about 0.4 eV too shallow (34 to 71% of their depth). HSE06's gaps of GaN and AlN are 8% too narrow, and the other hybrids' 5 to 16% too wide. Oxides' gaps may be further off.", "relaxation_energies": "Missed. 20 were too large by 0.17 eV on average (53% of the measured mean), as an offset and not a factor, and the other hybrids' were larger still. In GaN about 0.07 eV of that comes from how the measured ones are defined. Changes within a host were good to 28%, and those over 0.1 eV had the right sign in 96% of pairs. Ten phonon energies were 37% too low, largely as they leave out the ions beyond the cell.", "light": "Missed. All 16 energies were too low, by 0.45 eV on average (17%; DD-r²SCAN's missed by 12% and HISS's by 11%) and by up to 1.3 in ZnO, though changes over 0.2 eV within a host all had the right sign. Ten widths in GaN were within 11% on average, but their order was unreliable.", "cross_sections": "Missed badly. 30 of 44 got a value. The 16 that release under three times their relaxation energy were off by a median factor of 10, and by up to 10⁵. The other 14 were off by a median factor of about 6,000, and by up to 10¹⁰ or more, nearly all too low, as were all 7 at attractive centres.", "barriers": "Missed. The cross-sections' own had a value for only 11, which missed by 0.02 eV on average, or as much as their size. Of the 16 classical barriers on the curves, 8 were under 0.1 eV, and the rest were 0.12 to 2.3 eV. So a high barrier or a small cross-section here doesn't show that the real capture is slow."}, "known_error": "A random sample, of 69 levels of 25 defects, was repeated in HSE06 in a cell about twice as large, at one k-point. In gaps over 2 eV the levels moved by 0.3% of the gap on average, the relaxation energies by 1.5% of their mean and the barriers by 5% of theirs. In narrower gaps those were 1.3%, 7% and 27%, the last mostly in a few cases. Cross-sections typically moved under twofold, but at worst by over 10⁵ (in Ge). By the later, fuller set of those repeats, about one in nine distances between the minima, and one in seven Huang–Rhys factors, moved by 10% or more. Searching 26 crossings in all coordinates changed their barriers by about 20% of their mean, and lowered 5 by over 0.1 eV. In a small cell, VASP's HSE06 repeated 172 sums of the two relaxation energies to 0.3% of their mean in the wider gaps, and to 0.5% in the narrower. In one more it ended in another electronic state, and was 55% higher. A barrier that rests on an extended curve is rough. Searching 47 defects again, with three times the random moves, found a state that was over 0.1 eV lower at 5 of their 154 stable charges (3%), all in oxides.", "definitions": "Q is the mass-weighted distance along the straight line from the higher charge's minimum (x = 0) to the lower's (x = 1). A charge's relaxation energy is its energy at the other's structure above its own minimum. Its phonon energy is from the cell's curvature along Q about that minimum, and its Huang–Rhys factor counts the phonons in its relaxation. A barrier on the curves is the least classical energy at which the two states meet, with the carrier at its band's edge. Tunnelling or a crossing off the line can make a real activation energy far lower, and a repulsive centre's field adds to it. Marcus's is (released − λ)²/4λ, for the mean relaxation energy λ, where the two are within twofold. A capture is inverted if it releases more than the final charge's relaxation energy. Light's energies are vertical ones, between the level and that band's edge. They're given where they lie in the gap and both charges keep the carrier on the defect, and don't show that it glows. A width is at half height, for a Gaussian. It takes one vibration along the line for all those in the cell, and so is narrower than they would give wherever soft and stiff ones both take part. A cross-section is for direct capture by many phonons alone, into one final structure, and is the coefficient over √(3kT/m), with the density-of-states mass. It leaves out capture through excited or hydrogen-like states, other vibrations, Auger capture and light, so a real one can be far larger. The carrier is taken to be in its band, though many oxides trap holes by themselves. A host's atom between the sites, with an empty site beside it, has sometimes just swung aside by about 1 Å, with its bonds whole. A small v is a vacancy.", "notes_with_values_in_HSE06_unless_they_name_another_method": ["Some of these results are doubtful; see the notes after them."], "band_gap_eV": {"HSE06": 5.79, "DD-r²SCAN": 6.68, "HISS": 6.65, "r²SCAN": 5.0}, "level_above_valence_band_eV": {"HSE06": 0.71, "DD-r²SCAN": 1.11, "HISS": 1.18, "r²SCAN": 0.06}, "distance_between_the_minima_u½Å": {"HSE06": 1.89, "DD-r²SCAN": 1.89, "HISS": 1.81, "r²SCAN": 1.87}, "longest_move_of_an_atom_Å": {"HSE06": 0.37, "DD-r²SCAN": 0.37, "HISS": 0.36, "r²SCAN": 0.39}, "part_of_each_relaxation_energy_from_ions_beyond_the_cell_eV": 0.15, "states": [{"charge": 4, "net_spin_μB": 0, "structure_in_HSE06": "One B lies between the sites, with 3 N at 1.56 to 1.57 Å and 4 B at 1.88 to 2.05 Å. A 4-fold site of N is empty, 1.35 Å from the B.", "relaxation_energy_eV": {"HSE06": 1.71, "DD-r²SCAN": 1.79, "HISS": 1.89, "r²SCAN": 1.5}, "phonon_energy_meV": {"HSE06": 72, "DD-r²SCAN": 73, "HISS": 77, "r²SCAN": 72}, "Huang_Rhys_factor": {"HSE06": 22.0, "DD-r²SCAN": 23.0, "HISS": 23.0, "r²SCAN": 20.0}}, {"charge": 3, "net_spin_μB": 1, "structure_in_HSE06": "One B lies 0.99 Å from a 4-fold site of N, with 3 N at 1.58 to 2.02 Å and 3 B at 1.67 to 1.87 Å. Of the host's other atoms, these have drawn apart: N–B from 1.56 to 2.12 Å.", "relaxation_energy_eV": {"HSE06": 1.75, "DD-r²SCAN": 1.8, "HISS": 1.83, "r²SCAN": 1.71}, "phonon_energy_meV": {"HSE06": 74, "DD-r²SCAN": 76, "HISS": 79, "r²SCAN": 71}, "Huang_Rhys_factor": {"HSE06": 23.0, "DD-r²SCAN": 23.0, "HISS": 22.0, "r²SCAN": 23.0}}], "electron_capture": {"reaction": "B_N(+4) + e⁻ → B_N(+3)", "centre": "attractive", "energy_released_eV": {"HSE06": 5.08, "DD-r²SCAN": 5.57, "HISS": 5.47, "r²SCAN": 4.94}, "barrier_rests_on_an_extended_curve_in": "DD-r²SCAN, HISS and r²SCAN", "barrier_on_the_curves_eV": {"HSE06": "not found, as too few points count", "DD-r²SCAN": "over 2.5", "HISS": "over 2.5", "r²SCAN": "over 2.5"}, "Marcus's_barrier_eV": {"HSE06": 1.62, "DD-r²SCAN": 1.98, "HISS": 1.75, "r²SCAN": 1.73}, "emitted_light_eV": {"HSE06": 3.33, "DD-r²SCAN": 3.76, "HISS": 3.64, "r²SCAN": 3.23}, "its_width_at_0_K_eV": {"HSE06": 0.64, "DD-r²SCAN": 0.64, "HISS": 0.67, "r²SCAN": 0.64}, "doubts_on_the_cross_section": "An attractive centre often captures much faster through its hydrogen-like states.", "direct_multiphonon_cross_section_at_300_K_cm²": {"DD-r²SCAN": "under 1e-24", "HISS": "under 1e-24", "r²SCAN": "under 1e-24"}, "in_HSE06": {"coupling_eV_per_u½Å": 0.09, "coupling_taken_at": "B_N(+3)", "Sommerfeld_factor_at_300_K": 57.0}}, "hole_capture": {"reaction": "B_N(+3) + h⁺ → B_N(+4)", "centre": "repulsive", "energy_released_eV": {"HSE06": 0.71, "DD-r²SCAN": 1.11, "HISS": 1.18, "r²SCAN": 0.06}, "barrier_on_the_curves_eV": {"HISS": 0.09}, "Marcus's_barrier_eV": {"HSE06": 0.15, "DD-r²SCAN": 0.07, "HISS": 0.06, "r²SCAN": 0.37}, "absorbed_light_that_frees_the_carrier_eV": {"HSE06": 2.46, "DD-r²SCAN": 2.92, "HISS": 3.01, "r²SCAN": 1.77}, "doubts_on_the_cross_section": "A point charge overstates the repulsion of so heavy or weakly screened a carrier.", "direct_multiphonon_cross_section_at_300_K_cm²": {"HSE06": "under 1e-24", "DD-r²SCAN": 1.1e-23, "HISS": 1.1e-23, "r²SCAN": "under 1e-24"}, "in_HSE06": {"coupling_eV_per_u½Å": 0.042, "coupling_taken_at": "B_N(+4)", "Sommerfeld_factor_at_300_K": 1.9e-08}}, "agreement_between_methods": {"the_level_lies": {"in the gap's lower half": "HSE06, DD-r²SCAN, HISS and r²SCAN"}, "the_lower_barrier_on_the_curves_is": {"the hole's": "DD-r²SCAN, HISS and r²SCAN"}, "the_electron's_capture_is": {"inverted": "HSE06, DD-r²SCAN, HISS and r²SCAN"}, "the_hole's_capture_is": {"not inverted": "HSE06, DD-r²SCAN, HISS and r²SCAN"}, "range_of_λ_among_the_hybrids_as_percent_of_its_mean": 7}, "atoms_in_HSE06": {"orbital_that_takes_the_carrier": "By Löwdin's projections at x = 0.5 and one k-point, which can make like atoms differ, it has 23% on B1 (mostly p), 20% on B2 (mostly p), 13% on B3 (mostly p) and 11% on N3 (mostly p), and 2% on the half of the atoms that is furthest from the defect.", "bonds_and_near_distances_that_change_most_Å_from_+4_to_+3": ["N3–B1 1.566 → 2.024", "N1–B7 1.835 → 2.122", "N3–B6 1.804 → 1.548", "B3–B1 1.882 → 1.670", "B2–B1 1.879 → 1.741", "N2–B1 1.566 → 1.699"], "columns": "atom | place at x = 0, in Å from the defect's middle | move to x = 1, in Å | moments at x = 0 and 1, in μB | Bader charges likewise", "nearest_atoms": ["B1 | -0.39 0.39 -0.39 | 0.20 -0.14 0.29 | 0.00 0.26 | 1.31 0.60", "N1 | 0.36 1.36 -1.36 | -0.06 -0.14 0.12 | 0.00 0.01 | -2.32 -2.31", "N2 | -1.36 1.37 0.36 | -0.04 -0.01 0.00 | 0.00 0.04 | -2.32 -2.13", "N3 | -1.36 -0.36 -1.37 | -0.14 -0.06 -0.13 | 0.00 0.11 | -2.33 -2.16", "B2 | -0.61 -1.47 -0.62 | -0.01 0.10 0.01 | 0.00 0.15 | 2.16 1.87", "B3 | -0.62 0.62 1.47 | 0.06 -0.02 0.02 | 0.00 0.11 | 2.16 1.96", "B4 | 1.48 0.63 -0.63 | 0.06 0.04 -0.03 | 0.00 0.02 | 2.18 2.23", "B5 | 1.48 -1.48 1.48 | -0.02 0.02 -0.01 | 0.00 0.00 | 2.25 2.25", "B6 | -2.41 -1.39 -2.41 | 0.03 0.05 0.04 | 0.00 0.02 | 2.25 2.25", "B7 | 1.40 2.42 -2.42 | 0.06 0.06 -0.06 | 0.00 0.00 | 2.26 2.26"]}, "curves_in_HSE06": {"columns": "x | Q in u½Å | the cell's energy in eV above its own minimum, of B_N(+4) | of B_N(+3). Brackets mark a point that the curve leaves out, as one charge's electrons are changing their state there or before it, and a dash one that wasn't obtained.", "points": ["-0.87 | -1.65 | 2.635 | –", "-0.68 | -1.28 | 1.438 | –", "-0.48 | -0.90 | 0.638 | –", "-0.27 | -0.51 | 0.188 | (2.091)", "0.00 | 0.00 | 0.000 | 1.603", "0.25 | 0.47 | 0.123 | 1.010", "0.50 | 0.94 | 0.450 | 0.500", "0.75 | 1.41 | 0.938 | 0.136", "1.00 | 1.89 | 1.558 | 0.000", "1.26 | 2.37 | 2.308 | 0.166", "1.49 | 2.80 | (3.058) | 0.616", "1.72 | 3.25 | (3.976) | 1.416", "1.96 | 3.70 | (5.177) | 2.619"]}, "host_crystal": {"primitive_cell_Å": ["1.8049 -1.8049 0.0000", "-1.8049 0.0000 -1.8049", "1.8049 1.8049 0.0000"], "supercell_matrix": [[-3, 0, 3], [-3, 0, -3], [-3, -6, -3]], "nearest_image_Å": 10.8, "means_over_directions_in_r²SCAN": {"optical_permittivity": 4.46, "static_permittivity": 6.93, "mean_longitudinal_optical_phonon_meV": 161}, "masses_of_one_band_and_valley_in_HSE06": {"electron": {"density_of_states": 0.41, "harmonic_mean": 0.37}, "hole": {"density_of_states": 1.0, "harmonic_mean": 0.49}}}, "notes_on_the_results": {"notes_with_values_in_HSE06_unless_they_name_another_method": ["B_N(+3) is never the lowest charge (a negative U), by at least 0.48 eV: +4 and +2 are equal at 0.23 eV from the valence band's edge.", "In HSE06, DD-r²SCAN, HISS and r²SCAN the charge correction of B_N(+4) is large or fits poorly, so the level is less sure."]}, "run_times": ["HSE06 relaxation and search for lower electronic states in our DFT code, 3 runs (216 atoms): 17 to 18 s each on one H100.", "HSE06 in our DFT code: both charges' relaxations, the points of both curves, and the searches for lower electronic states (216 atoms): 142 s on one H100.", "HSE06 relaxation of the perfect supercell, and band edges in the primitive cell, in our DFT code (216 atoms): 10 s on one H100.", "HSE06 electron–phonon couplings with the band edges in our DFT code (216 atoms): 78 s on one H100.", "DD-r²SCAN in our DFT code: both charges' relaxations, the points of both curves, and the searches for lower electronic states (216 atoms): 144 s on one H100.", "DD-r²SCAN relaxation of the perfect supercell, and band edges in the primitive cell, in our DFT code (216 atoms): 12 s on one H100.", "HISS in our DFT code: both charges' relaxations, the points of both curves, and the searches for lower electronic states (216 atoms): 143 s on one H100.", "HISS relaxation of the perfect supercell, and band edges in the primitive cell, in our DFT code (216 atoms): 22 s on one H100.", "r²SCAN in our DFT code: both charges' relaxations, the points of both curves, and the searches for lower electronic states (216 atoms): 464 s on 32 vCPUs (AMD EPYC 9755).", "r²SCAN relaxation of the perfect supercell, and band edges in the primitive cell, in our DFT code (216 atoms): 12 s on 32 vCPUs (AMD EPYC 9755)."]}